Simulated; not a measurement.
{"formula": "RbCuPaTe4", "space_group": "P2_1/m", "property": "Bader charges", "method": {"name": "r²SCAN+rVV10, with Bader's analysis of the density", "program": "our DFT code", "known_error": "In our tests on over 100 crystals, our DFT code's and VASP's mean charges of an element differed by 0.01 e in the median, and by about 0.3 e at most, in perchlorates, where our DFT code's match a calculation with all the electrons."}, "notes": ["Sites are numbered by element in the order of the structure's list, and are given only where an element's atoms differ by 0.05 e or more.", "A Bader charge is not an oxidation state: in a salt it's usually smaller, and in an alloy it also counts how the atoms share the space.", "Our own script averages the atoms' charges, and gives any maximum of the density on a bond between two like atoms of a non-metal or metalloid to those atoms.", "Electrons between the atoms, as in an electride, count as an atom's unless the density has a maximum there.", "The values leave out spin–orbit coupling.", "The remaining notes are on the crystal's structure and ground state.", "Few compounds of Pa have been made, so a missing competing phase is likelier than usual.", "DFT can miss strong correlation in the 5f bands of protactinium, so the real states at the Fermi level may be quite different."], "structure": {"cell": {"a": 7.382, "b": 6.33, "c": 9.988, "beta": 108.88}, "sites": [["Rb", "2e", 0.2143, 0.25, 0.049], ["Cu", "2e", 0.7285, 0.25, 0.6672], ["Pa", "2e", 0.274, 0.25, 0.5616], ["Te", "2e", 0.5591, 0.25, 0.8493], ["Te", "2e", 0.565, 0.25, 0.4032], ["Te", "4f", 0.0163, 0.5064, 0.701]], "relaxed_in": "r²SCAN+rVV10", "starting_structure": "a calculated one from the Alexandria database"}, "values": {"mean_charges_e": {"Rb": 0.79, "Cu": 0.13, "Pa": 1.86, "Te": -0.69}, "charges_of_unlike_sites_e": {"Te1": -0.81, "Te2": -0.75, "Te3": -0.61}, "mean_basin_volumes_Å3": {"Rb": 28.3, "Cu": 15.1, "Pa": 21.9, "Te": 38.9}}, "ground_state": {"method": "r²SCAN+rVV10", "program": "our DFT code", "energy_above_hull_meV_per_atom": 9, "magnetic_order": "none"}, "notes_on_the_results": {"notes": ["The remaining notes are on the crystal's structure and ground state.", "Spin–orbit coupling takes the ground state's density of states at the Fermi level from 0.16 to 0.25 per eV per atom."]}, "run_times": {"this_property": ["Our DFT code, r²SCAN+rVV10 single point with Bader charges (14 atoms, 210 k-points): 54 s on 16 vCPUs (Intel Xeon)."]}}